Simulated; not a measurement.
{"formula": "Mg2SnSiAs4", "space_group": "I-4", "property": "point defect", "of": {"defect": "Mg vacancy", "site": ["Mg", "2c", 0, 0.5, 0.25]}, "method": {"name": "HSE06 supercell at one k-point, with the atoms held where r²SCAN+rVV10 left them after a search in PBEsol, and corrected for its size", "program": "VASP 6.6.1, with our DFT code for the band gap and the permittivities, and pydefect 0.10.1 for the correction"}, "notes": ["Charges from +2 to −2 were calculated, in a supercell of 48 atoms whose images lie 11.0 Å apart. There, at one mean-value k-point, away from Γ, VASP relaxed 26 defect structures with PBEsol, and then, with r²SCAN+rVV10, the best at each charge that the defect held. A relaxation stops, often at its first step in the second functional, once it is predicted to gain under 4 meV more in the first or 8 meV in the second, and that gain is counted. One that runs out of steps may have up to 50 meV left. The size correction (after Kumagai and Oba) uses a static permittivity of 11.3 to 11.8 by axis. Of two sites it is on the one that is lowest at a charge of −2, by 0.04 eV in PBEsol. Its other charges were started only there, and on another site its levels may differ.", "At a charge of 0 or above, the vacancy's holes can bond the anions around it in many ways. So further starting structures brought those anions together, or moved one towards the empty site. The most promising new structures, if any, were also relaxed in r²SCAN+rVV10, and count where it finds them clearly lower. A still lower one isn't ruled out.", "The remaining notes are on the crystal's structure and ground state.", "The gap in r²SCAN+rVV10 is typically 20 to 30% too narrow, by our tests."], "caution": "Some of these results are doubtful; see the notes after them.", "structure": {"cell": {"a": 5.979, "c": 11.294}, "sites": [["Mg", "2a", 0, 0, 0], ["Mg", "2c", 0, 0.5, 0.25], ["Sn", "2b", 0, 0, 0.5], ["Si", "2d", 0, 0.5, 0.75], ["As", "8g", 0.2297, 0.268, 0.8665]], "relaxed_in": "r²SCAN+rVV10", "starting_structure": "a calculated one from the Open Quantum Materials Database"}, "values": {"host_band_gap_eV": 1.89, "stable_charges": [2, -1, -2], "further_charges_may_be_stable": true, "transition_levels": [{"charges": "+2/-1", "above_valence_band_eV": null, "below_conduction_band_eV": null}, {"charges": "-1/-2", "above_valence_band_eV": null, "below_conduction_band_eV": null}]}, "ground_state": {"method": "r²SCAN+rVV10", "program": "our DFT code", "energy_above_hull_meV_per_atom": 3, "magnetic_order": "none"}, "notes_on_the_results": {"notes": ["VASP then ran HSE06 on five of the defect's structures and on the perfect cell, with the atoms held. Those are the states that were stable in r²SCAN or might become so, and the hybrid hasn't tested any other charge. The valence-band top is the perfect cell's highest level, moved by r²SCAN's step from its k-point to the true top, and the gap of 1.9 eV is HSE06's by our DFT code. These values leave out spin–orbit coupling, which narrows the ground state's gap by 0.06 eV.", "A carrier is widely spread in the hybrid. In so small a cell its exchange with itself and the size correction then make its level too deep, so that isn't settled. In our tests such acceptors came out 0.15 to 0.35 eV deeper than measured.", "As the Fermi level rises through the gap, the defect's charge goes from +2 to −1, then −2. (+2/−1) isn't settled, and came out 0.53 eV above the valence-band top and 1.36 eV below the conduction-band bottom. It takes more than one electron at once (negative U), and there the charge +1 lies 0.19 eV higher and 0 lies 0.06 eV higher. (−1/−2) isn't settled, and came out 0.79 eV above the valence-band top and 1.10 eV below the conduction-band bottom.", "Counting from the valence-band top, the study from r²SCAN+rVV10's energies, in the same gap, has (+2/−1) at 0.48 eV; (−1/−2) at 0.62 eV.", "At a charge of −2, its 4 nearest As (at first 2.63 Å away) move about 0.25 Å inwards. At a charge of −1, with one unpaired electron and 56% of the atoms' spin on three As, its 4 nearest As (at first 2.63 Å away) move about 0.25 Å inwards. At a charge of +2, one As atom nearby moves 2.6 Å, into the empty site, and then has 3 As at 2.49 to 2.57 Å.", "At a charge of −1 a carrier has a wide orbital, which in so small a cell gains up to 0.11 eV too much by exchange with itself, so it may be bound that much less.", "At a charge of +2 it has in effect become As on Mg's site beside a vacancy of As. No barrier to that change was calculated, so a plain vacancy may persist, with other levels. Only the nearest neighbours are listed, so longer bonds may be left out.", "The study in r²SCAN has these doubts, which the hybrid hasn't tested. With the Fermi level at the valence-band top, Sn on Mg's site and a distant vacancy of Sn together cost 0.9 eV less, so there this vacancy may turn into such a pair."], "on_the_method": {"known_error": "This sort of defect wasn't checked systematically, but donors' levels deeper than 0.1 eV were 0.3 eV from measured ones on average, and anion vacancies' 0.5 eV."}}, "run_times": {"this_property": ["Our DFT code, r²SCAN single point, 2 runs (8 atoms): 8 s (4×4×4 k-mesh) and 13 s (200 k-points) on 4 vCPUs (AMD EPYC).", "Our DFT code, r²SCAN single point with band energies, 2 runs (8 atoms, 4×4×4 k-mesh): 10 s (bands at 18 k-points) and 19 s (bands at 62 k-points) on 4 vCPUs (AMD EPYC).", "Our DFT code, HSE06 single point with band energies (8 atoms, 4×4×4 k-mesh, bands at 3 k-points): 59 s on 16 vCPUs (AMD EPYC).", "Our DFT code, r²SCAN single point with band energies (8 atoms, 5×5×5 k-mesh, bands at 4 k-points): 9 s on 4 vCPUs (AMD EPYC).", "Our DFT code, r²SCAN DFPT Γ-point phonons, permittivity and Born charges with their ground state (8 atoms, 75 k-points, 7×7×7 k-mesh for the density and further k-points of its own for the field's response): 69 s on 16 vCPUs (AMD EPYC).", "pydefect, finite-size charge corrections, 28 runs: 1 to 3 s each on 4 vCPUs (AMD EPYC), summing to 63 s.", "Its runs, timed or not, include those on the perfect crystal, and the semilocal search for the defect's structures."]}}